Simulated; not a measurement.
{"formula": "LiBaDyTe3", "space_group": "Cmcm", "property": "effective masses", "method": {"name": "r²SCAN+rVV10 without spin–orbit coupling or phonons, as the bare bands' conductivity masses, averaged over each edge's carriers at 300 K", "program": "Our DFT code and BoltzTraP2 26.3.1", "known_error": "We have no test with 4f electrons in the core, and in our tests against HSE06 with spin–orbit coupling, r²SCAN's mean masses were 8% off for the electrons of 12 semiconductors and 13% off for the holes of nine, which were mostly too light."}, "notes": ["A carrier's mass is the harmonic mean over directions.", "The distance to the next band is the least at one k-point, among the states within 0.1 eV of the edge.", "Spin–orbit coupling on its heavy atoms can change the masses markedly.", "Real 4f levels, which are left out, can lie within the gap, and then take the place of a band edge.", "Coordinates of k are in the reciprocal axes of the conventional cell.", "The remaining notes are on the crystal's structure and ground state.", "Dy is calculated as trivalent, with its 4f electrons held in the core, so their moment and levels are left out. Its PAW file is pslibrary's, regenerated with an added f projector that was set by agreement with VASP.", "Without spin–orbit coupling, a narrow gap in r²SCAN+rVV10 of a compound of Sb, Te, Hg or Tl can be too wide as well as too narrow.", "With spin–orbit coupling a gap in r²SCAN+rVV10 is usually too narrow, so it needn't be nearer the real one than the gap without.", "The ground state's values with spin–orbit coupling are our DFT code's without it, plus the changes that VASP finds in r²SCAN, since our DFT code can't add it with our PAW files that hold 4f electrons in the core."], "caution": "The crystal's structure or ground state is in some doubt; see the notes after the results.", "values": {"electron_mass_mₑ": 0.43, "electron_masses_by_direction_mₑ": {"along a": 0.26, "along b": 0.55, "along c": 0.74}, "electron_density_of_states_mass_mₑ": 0.47, "effective_density_of_conduction_states_at_300_K_per_cm3": 8e+18, "conduction_bottom_at": "zone-boundary point k = (0, 1, 0)", "distance_to_the_next_conduction_band_eV": 0.47, "hole_mass_mₑ": 0.52, "hole_masses_by_direction_mₑ": {"along c": 0.28, "along a": 0.82, "along b": 1.0}, "hole_density_of_states_mass_mₑ": 0.65, "effective_density_of_valence_states_at_300_K_per_cm3": 1.3e+19, "valence_top_at": "Γ", "distance_to_the_next_valence_band_eV": 0.01}, "structure": {"cell": {"a": 4.516, "b": 14.844, "c": 11.401}, "sites": [["Li", "4c", 0, 0.4712, 0.25], ["Ba", "4c", 0, 0.75, 0.25], ["Dy", "4a", 0, 0, 0], ["Te", "4c", 0, 0.0732, 0.25], ["Te", "8f", 0, 0.3634, 0.0562]], "relaxed_in": "r²SCAN+rVV10", "starting_structure": "a calculated one, made by putting other elements into a structure from the Materials Project or the Crystallography Open Database and relaxing it with the learned potential PET-OMat"}, "ground_state": {"method": "r²SCAN+rVV10", "program": "our DFT code", "energy_above_hull_meV_per_atom": 0, "magnetic_order_without_4f_moments": "none"}, "notes_on_the_results": {"notes": ["The remaining notes are on the crystal's structure and ground state.", "The ground state's band edges weren't searched for again with spin–orbit coupling, so its gap with that may be too wide."]}, "run_times": {"this_property": ["Our DFT code, r²SCAN+rVV10 single point with band energies, 6 runs (12 atoms, 24 k-points): from 5 s (bands at 34 k-points) to 45 s (bands at 320 k-points) on 16 vCPUs, summing to 2.2 min.", "BoltzTraP2, band interpolation and Boltzmann transport (12 atoms, 6 bands, 602 irreducible k-points): 11 s on 4 vCPUs (Intel Xeon).", "Together these used 36 vCPU-minutes."]}}